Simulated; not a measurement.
{"series": "Core levels after adsorption of O2 on the bare (110) faces of zinc-blende semiconductors", "what_changes": "the compound", "about": "These values are gathered from the members' own records, and the series may have further members that aren't given here. A pair of members is compared in the methods that have both. The methods disagree on it if two put it in opposite orders, each by more than any stated margin, and it's otherwise too close to tell if one is within that margin. Signs are counted likewise. A percentage is null where the mean size is within the margin. Agreement between methods doesn't show that they're right.", "quantities": [{"quantity": "O 1s binding energy from the clean face's vacuum level, in eV", "methods_and_checks": ["Plane-wave PAW DFT in VASP 6.6.1, as the difference of total energies with and without a core hole, corrected on a surface for the hole's periodic images. Each functional takes the same structure, which r²SCAN+rVV10 in our DFT code relaxed, mostly from a learned potential's proposal. Each element's binding energies are tied to one measured line, so the functionals' agreement on their size shows little, and it's their changes between members that test them. The runs have a frozen core, and on our test molecules r²SCAN's 2p shifts of Al, Si, P and S were on average 6 to 7% larger than all-electron PySCF's, by up to 0.6 eV, and some metals' were off by as large a share or more. A small shift whose initial- and final-state parts nearly cancel can be off by a larger one. A member with unlike atoms of an element gives the sort that its note names. Unless the quantity names an element, that atom can be of another element from one member to the next, as the one that binds comes first. Outside metals each face has its own zero, its vacuum level, so a change of binding energy between faces includes that of their potentials, and spectra wouldn't show it as it stands. Members can differ in their site and coverage, and their own records have the known errors."], "members": [{"member": "bare GaAs(110)", "note": "1s of O in O2, bonded to O, and to 2 Ga of the surface; its own record has a doubt; its sort is unchecked against measurements. Its energy was slow to settle, probably as electrons drifted into a level that the hole pulls down, so every functional's value may include some or all of that transfer.", "r²SCAN": 536.6, "HSE06": 536.67, "PBEsol": 536.66}, {"member": "bare InP(110)", "note": "1s of O in O2, bonded to O, and to In of the surface; its own record has a doubt; its sort is unchecked against measurements. Its energy was slow to settle, probably as electrons drifted into a level that the hole pulls down, so every functional's value may include some or all of that transfer.", "r²SCAN": 535.78, "HSE06": 535.85, "PBEsol": 535.87}, {"member": "bare In₀.₅Ga₀.₅As(110)", "note": "1s of O in O2, bonded to O, and to Ga and In of the surface; its own record has a doubt; its sort is unchecked against measurements. Its energy was slow to settle, probably as electrons drifted into a level that the hole pulls down, so every functional's value may include some or all of that transfer.", "r²SCAN": 536.24, "HSE06": 536.3, "PBEsol": 536.3}], "agreement": {"margin": 0.1, "all methods": {"on_each_member's_sign": {"agree": 3, "disagree": 0}, "on_each_pair's_order": {"agree": 3, "disagree": 0}}, "HSE06 against r²SCAN": {"on_each_member's_sign": {"agree": 3, "disagree": 0}, "on_each_pair's_order": {"agree": 3, "disagree": 0}, "mean_difference": 0.0667, "mean_absolute_difference_as_percent_of_the_mean_size": 0.0, "mean_absolute_difference_in_changes_between_members_as_percent_of_their_mean_size": 1.2}, "PBEsol against r²SCAN": {"on_each_member's_sign": {"agree": 3, "disagree": 0}, "on_each_pair's_order": {"agree": 3, "disagree": 0}, "mean_difference": 0.07, "mean_absolute_difference_as_percent_of_the_mean_size": 0.0, "mean_absolute_difference_in_changes_between_members_as_percent_of_their_mean_size": 3.7}}}, {"quantity": "shift from the substrate's own line, of a surface atom that the species has changed, in eV", "methods_and_checks": ["Plane-wave PAW DFT in VASP 6.6.1, as the difference of total energies with and without a core hole, corrected on a surface for the hole's periodic images. Each functional takes the same structure, which r²SCAN+rVV10 in our DFT code relaxed, mostly from a learned potential's proposal. Each element's binding energies are tied to one measured line, so the functionals' agreement on their size shows little, and it's their changes between members that test them. The runs have a frozen core, and on our test molecules r²SCAN's 2p shifts of Al, Si, P and S were on average 6 to 7% larger than all-electron PySCF's, by up to 0.6 eV, and some metals' were off by as large a share or more. A small shift whose initial- and final-state parts nearly cancel can be off by a larger one. A member with unlike atoms of an element gives the sort that its note names. Unless the quantity names an element, that atom can be of another element from one member to the next, as the one that binds comes first. Outside metals each face has its own zero, its vacuum level, so a change of binding energy between faces includes that of their potentials, and spectra wouldn't show it as it stands. Members can differ in their site and coverage, and their own records have the known errors."], "members": [{"member": "bare GaAs(110)", "note": "2p3/2 of surface Ga bonded to 3 As, and to O of the species; its sort is unchecked against measurements", "r²SCAN": 0.26, "HSE06": 0.28, "PBEsol": 0.25}, {"member": "bare InP(110)", "note": "3d5/2 of surface In bonded to 3 P, and to O of the species; its sort is unchecked against measurements", "r²SCAN": 0.15, "HSE06": 0.18, "PBEsol": 0.13}, {"member": "bare In₀.₅Ga₀.₅As(110)", "note": "2p3/2 of surface Ga bonded to 3 As, and to O of the species; its sort is unchecked against measurements", "r²SCAN": 0.12, "HSE06": 0.13, "PBEsol": 0.09}], "agreement": {"margin": 0.1, "all methods": {"on_each_member's_sign": {"agree": 2, "disagree": 0, "too_close_to_tell": 1}, "on_each_pair's_order": {"agree": 1, "disagree": 0, "too_close_to_tell": 2}}, "HSE06 against r²SCAN": {"on_each_member's_sign": {"agree": 3, "disagree": 0}, "on_each_pair's_order": {"agree": 1, "disagree": 0, "too_close_to_tell": 2}, "mean_difference": 0.02, "mean_absolute_difference_as_percent_of_the_mean_size": 11.3, "mean_absolute_difference_in_changes_between_members_as_percent_of_their_mean_size": null}, "PBEsol against r²SCAN": {"on_each_member's_sign": {"agree": 2, "disagree": 0, "too_close_to_tell": 1}, "on_each_pair's_order": {"agree": 2, "disagree": 0, "too_close_to_tell": 1}, "mean_difference": -0.02, "mean_absolute_difference_as_percent_of_the_mean_size": 11.3, "mean_absolute_difference_in_changes_between_members_as_percent_of_their_mean_size": null}}}]}